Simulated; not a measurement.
{"formula": "ZnSn(SO4)3", "space_group": "R3c", "property": "electric field gradients and quadrupole couplings", "method": {"name": "r²SCAN", "program": "dft", "known_error": "In our tests on 74 crystals, 83 quadrupole couplings of various elements lay typically 10% from the measured ones, and within 25% four times in five, though small ones can be far off."}, "notes": ["The gradients are for atoms at rest. Vzz is the tensor's principal value of largest size. A coupling is the size of eQVzz/h, for the isotope's tabulated quadrupole moment Q (Stone, IAEA, INDC(NDS)-0833, 2021). A site's number counts its element's sites in the structure's order.", "Spin–orbit coupling is left out, which can move the gradients at and beside Sn. In our tests it moved some heavy elements' by next to nothing, and Bi's in Bi₂Se₃ by over half.", "The remaining notes are on the crystal's structure and ground state.", "The gap in r²SCAN is typically 20 to 30% too narrow, by our tests."], "values": {"sites": {"Zn": {"Vzz_1e21_V_per_m2": 0.42, "asymmetry": 0.0, "Vzz_axis": "along c", "isotope": "67Zn", "quadrupole_coupling_size_MHz": 1.25, "highest_NQR_line_MHz": 0.376}, "Sn": {"Vzz_1e21_V_per_m2": 0.77, "asymmetry": 0.0}, "S": {"Vzz_1e21_V_per_m2": -3.87, "asymmetry": 0.44, "isotope": "33S", "quadrupole_coupling_size_MHz": 6.49, "highest_NQR_line_MHz": 3.35}, "O1": {"Vzz_1e21_V_per_m2": 16.0, "asymmetry": 0.33, "isotope": "17O", "quadrupole_coupling_size_MHz": 9.89, "highest_NQR_line_MHz": 2.9}, "O2": {"Vzz_1e21_V_per_m2": 14.3, "asymmetry": 0.13, "isotope": "17O", "quadrupole_coupling_size_MHz": 8.86, "highest_NQR_line_MHz": 2.65}, "O3": {"Vzz_1e21_V_per_m2": 16.8, "asymmetry": 0.19, "isotope": "17O", "quadrupole_coupling_size_MHz": 10.4, "highest_NQR_line_MHz": 3.1}, "O4": {"Vzz_1e21_V_per_m2": 14.2, "asymmetry": 0.08, "isotope": "17O", "quadrupole_coupling_size_MHz": 8.76, "highest_NQR_line_MHz": 2.63}}}, "structure": {"cell": {"a": 8.651, "c": 21.581}, "sites": [["Zn", "6a", 0, 0, -0.0067], ["Sn", "6a", 0, 0, 0.21], ["S", "18b", -0.0027, 0.2907, 0.1023], ["O", "18b", 0.0138, 0.1872, 0.7705], ["O", "18b", -0.0103, 0.1891, 0.0482], ["O", "18b", 0.1477, 0.4526, 0.8277], ["O", "18b", 0.161, 0.4606, 0.1048]], "relaxed_in": "r²SCAN", "starting_structure": "a calculated one from the Materials Project"}, "ground_state": {"method": "r²SCAN", "program": "dft", "energy_above_hull_meV_per_atom": 0, "magnetic_order": "none"}, "run_times": {"this_property": ["r²SCAN single point with electric field gradients (34 atoms, 108 k-points): 11 s on 16 vCPUs (AMD EPYC)."]}}